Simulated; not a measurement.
{"formula": "Cs4CuGe2O7", "space_group": "P-1", "property": "relaxed structure and formation energy", "method": {"name": "r²SCAN", "program": "dft", "known_error": "On oxides and halides in our tests, it missed measured formation enthalpies by 0.07 eV per atom and volumes by 1% on average. Its competing phases and elements may have used any of our builds. Put on one zero, their energies agreed within 0.13 meV per atom in nine of ten, but about one magnetic run in fifty ended in another state."}, "notes": ["A learned potential took the relaxation's first steps, and DFT finished it. No distortion of lower symmetry was looked for, except any that an order of spins or orbitals brings, so the crystal may be unstable against one.", "The hull is built from a list of measured and predicted phases of these elements, in the same method. Most of those were relaxed by a learned potential and then loosely by DFT, which in a few left the potential's cell as it was.", "In our tests the cohesive energies of 22 transition metals missed by 0.4 eV per atom on average, and a compound carries its elements' errors in proportion.", "A label such as Cs1 counts that element's sites, in the structure's order.", "The formation energy is relative to bcc Cs, fcc Cu, diamond Ge and O₂ molecules.", "Our list of phases has no other structure of this formula, so none was compared.", "Its gap is called direct or indirect in the zone of the magnetic cell, which is twice as large as the crystal's primitive cell and folds its bands.", "r²SCAN can choose the wrong magnetic order, or give one to a crystal that really has none."], "caution": "Some of these results are doubtful; see the notes after them.", "values": {"formation_energy_eV_per_atom": -1.72, "energy_above_hull_meV_per_atom": 11, "cohesive_energy_eV_per_atom": 4.17, "band_gap_eV": 1.71, "gap_is_direct": false, "least_direct_gap_eV": 1.75, "density_g_per_cm3": 4.59, "volume_Å3_per_atom": 22.05, "magnetic_order": "antiferromagnetic", "kind_of_order_is_decided_in_this_method": false, "net_moment_μB_per_formula_unit": 0.0, "dimensions_of_bonding": 3, "is_polar": false, "nearest_neighbours_Å": {"Ge–O": 1.72, "Cu–O": 1.97, "Cs–O": 2.95}, "neighbours": {"Cs1": "8 O at 2.99 to 3.63 Å and 1 Ge at 3.54 Å", "Cs2": "6 O at 2.95 to 3.35 Å", "Cu": "4 O (2 at 1.97 and 2 at 1.98 Å) [CuO₄ square, angles 83 to 97°]", "Ge": "4 O at 1.72 to 1.79 Å [GeO₄ tetrahedron, angles 96 to 118°]", "O1": "2 Ge at 1.79 Å (180° apart) and 4 Cs (2 at 3.33 and 2 at 3.35 Å)", "O2": "1 Ge at 1.77 Å, 1 Cu at 1.98 Å (Ge–O–Cu 90°) and 3 Cs (1 at 3.00, 1 at 3.36 and 1 at 3.46 Å)", "O3": "1 Ge at 1.72 Å and 5 Cs (4 at 2.95 to 3.19 and 1 at 3.63 Å)", "O4": "1 Ge at 1.78 Å, 1 Cu at 1.97 Å (Ge–O–Cu 91°) and 4 Cs at 2.99 to 3.27 Å"}, "shortest_distances_of_other_pairs_Å": {"Cu–Ge": 2.67, "Ge–Ge": 3.58, "Cs–Cu": 3.69, "Cs–Cs": 3.81}, "lowest_mixture_of_other_formulas": [{"formula": "Cs2GeO3", "space_group": "P2_1/c", "share_of_atoms": 0.857, "formation_energy_eV_per_atom": -1.891, "structure_is_from": "the Materials Project"}, {"formula": "CuO", "space_group": "C2/c", "share_of_atoms": 0.143, "formation_energy_eV_per_atom": -0.771, "structure_is_from": "the Materials Project"}], "energy_above_that_mixture_meV_per_atom": 11}, "structure": {"cell": {"a": 6.595, "b": 7.638, "c": 7.685, "alpha": 115.57, "beta": 108.64, "gamma": 99.79}, "sites": [["Cs", "2i", 0.1797, 0.7725, 0.4072], ["Cs", "2i", 0.4517, 0.7292, 0.9599], ["Cu", "1a", 0, 0, 0], ["Ge", "2i", 0.2756, 0.2707, 0.4161], ["O", "1h", 0.5, 0.5, 0.5], ["O", "2i", 0.0086, 0.2499, 0.2418], ["O", "2i", 0.2961, 0.2621, 0.6406], ["O", "2i", 0.2995, 0.0545, 0.2166]], "relaxed_in": "r²SCAN", "before_relaxation": {"source": "a calculated one from the Open Quantum Materials Database", "space_group": "P-1", "cell": {"a": 6.522, "b": 7.486, "c": 7.503, "alpha": 114.7, "beta": 108.12, "gamma": 100.39}, "sites": [["Cs", "2i", 0.1778, 0.7642, 0.3967], ["Cs", "2i", 0.449, 0.7249, 0.9545], ["Cu", "1a", 0, 0, 0], ["Ge", "2i", 0.2721, 0.2672, 0.4186], ["O", "1h", 0.5, 0.5, 0.5], ["O", "2i", 0.0057, 0.2554, 0.2439], ["O", "2i", 0.29, 0.2528, 0.6462], ["O", "2i", 0.3005, 0.0494, 0.2164]]}}, "notes_on_the_results": {"notes": ["The lowest orders that were compared lie within 1 meV per magnetic atom of each other, so in this method the crystal would order only below about 10 K, if at all, unless other pairs of spins couple more strongly.", "Through its 4 O, Cu shares edges with 2 Ge. Through its 4 O, Ge shares an edge with 1 Cu, and a corner with 1 Ge (Ge–O–Ge 180°). That count leaves out Cs.", "The magnetic order is undecided, since the lowest states are too close to rank with confidence.", "The gap depends on the order: in r²SCAN and on the same k-points, another state, with a net moment of 1.0 μB per formula unit, has a gap that is 0.11 eV narrower.", "Without a U, the gap in r²SCAN of a compound with moments on an open d shell can be several times too narrow."]}, "run_times": {"relaxation_and_ground_state": ["The learned potential PET-MAD, first guess at the structure, which DFT may not use (14 atoms): 15 s on 4 vCPUs (AMD EPYC).", "r²SCAN single point, 18 runs (spin-polarised): from 7 s (14 atoms, 36 k-points, light settings) to 53 s (28 atoms, 80 k-points) on 16 vCPUs (Intel Xeon), summing to 5.3 min.", "r²SCAN single point (14 atoms, 36 k-points, light settings): 15 s on 4 vCPUs (Intel Xeon).", "r²SCAN relaxation (14 atoms, 36 k-points, spin-polarised, 5 steps): 16 s on 16 vCPUs (Intel Xeon).", "r²SCAN single point with band energies, 2 runs (28 atoms, 80 k-points, spin-polarised): 1.9 min (bands at 67 k-points) and 2.2 min (bands at 73 k-points) on 16 vCPUs (Intel Xeon).", "Together these used 2.6 vCPU-hours."]}}